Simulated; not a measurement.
{"formula": "TlPbDyBr6", "space_group": "P-31c", "property": "band gap", "method": {"name": "HSE06, without phonons or spin–orbit coupling, but for the values that name the coupling", "program": "Our DFT code (and our DFT code for the ground state's spin–orbit coupling)", "known_error": "In our tests on ten halides of Tl or Pb, HSE06 without spin–orbit coupling missed the measured gap by 0.3 eV on average, either way."}, "notes": ["Real 4f levels can lie within the gap, and absorb light below it.", "In our tests on five halides of Tl or Pb, HSE06's gap with the coupling was 0.4 to 1.0 eV narrower than the measured one.", "The remaining notes are on the crystal's structure and ground state.", "Dy is calculated as trivalent, with its 4f electrons held in the core, so their moment and levels are left out. Its PAW file is pslibrary's, regenerated with an added f projector that was set by agreement with VASP."], "structure": {"cell": {"a": 7.552, "c": 13.43}, "sites": [["Tl", "2b", 0, 0, 0], ["Pb", "2c", "1/3", "2/3", 0.25], ["Dy", "2d", "2/3", "1/3", 0.25], ["Br", "12i", 0.0225, 0.3784, 0.6284]], "relaxed_in": "r²SCAN+rVV10", "starting_structure": "a calculated one from the Alexandria database"}, "values": {"band_gap_eV": 4.34, "gap_type": "direct", "valence_top_at": "Γ", "conduction_bottom_at": "Γ", "least_direct_gap_eV": 4.34, "band_gap_with_spin_orbit_eV": 3.59, "least_direct_gap_with_spin_orbit_eV": 3.59}, "ground_state": {"method": "r²SCAN+rVV10", "program": "Our DFT code, and our DFT code for spin–orbit coupling", "energy_above_hull_meV_per_atom": 30, "band_gap_eV": 3.89, "band_gap_with_spin_orbit_eV": 3.14, "magnetic_order_without_4f_moments": "none"}, "notes_on_the_results": {"notes": ["The gap with spin–orbit coupling is HSE06's, less the 0.75 eV that the coupling takes from the gap in r²SCAN+rVV10 on this structure. That is only an estimate. The least direct gap with it is estimated in the same way. HSE06 itself wasn't run with the coupling, which the build that ran it can't add with 4f electrons in the core.", "The remaining notes are on the crystal's structure and ground state.", "The earlier builds can't add it with PAW files that hold 4f electrons in the core. The two runs' gaps are 3.14 eV with the coupling and 3.89 eV without it, and the gap that is given adds that change to the ground state's own."]}, "run_times": {"this_property": ["Our DFT code, HSE06 single point with band energies (18 atoms, 12 k-points, bands at 3 k-points): 90 s on 16 vCPUs (AMD EPYC)."]}}